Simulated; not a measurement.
{"formula": "Ca2Rh3Si", "space_group": "R-3m", "property": "optical response and colour of a metal", "method": {"name": "r²SCAN", "program": "dft", "known_error": "In our tests on 21 metals, its reflectance near 633 nm missed the measured one by 4 percentage points in the median, but by 19 to 28 in copper, TiN and AuAl₂, and in an earlier test by 38 in VN."}, "notes": ["The spectrum is that of independent particles, without local fields or spin–orbit coupling. The free electrons' damping isn't calculated, but taken as 0.1 eV. The transitions between bands are smeared by 0.1 eV, and their lifetimes, which would smooth peaks and dips, are left out.", "A reflectance is a flat surface's at normal incidence, and the colour is that of its mirror reflection in daylight. They and ε are means over polarisations. The film is free-standing and has that mean ε, and the sunlight is AM1.5G. The sphere is far smaller than the wavelength, and a value for a range is a mean over photon energy.", "The lowest plasmon is taken as the first energy at which ε₁ rises through zero with an ε₂ under 2, or under 5 if that zero is sharp. The strongest peak of energy loss can lie far higher. Over 8 eV ε₁ often grazes zero, so the plasmon can be many eV wide, and another zero could have counted. Its energy hasn't been tested against measurement."], "structure": {"cell": {"a": 5.528, "c": 11.614}, "sites": [["Ca", "6c", 0, 0, 0.3722], ["Rh", "9d", 0.5, 0, 0.5], ["Si", "3a", 0, 0, 0]], "relaxed_in": "r²SCAN", "starting_structure": "a calculated one from the Open Quantum Materials Database"}, "values": {"unscreened_plasma_energy_of_free_electrons_eV": 4.28, "least_unscreened_plasma_energy_over_polarisations_eV": 3.79, "polarisation_of_plasmon_and_onset": "along c", "lowest_plasmon_eV": 11.58, "interband_onset_eV": null, "reflectance_percent": {"450 nm": 57, "550 nm": 61, "633 nm": 59, "650 nm": 58}, "permittivity_at_633_nm": {"ε1": -2.5, "ε2": 25}, "interband_ε2": {"0.5 eV": 34, "0.75 eV": 40, "1 eV": 38, "1.25 eV": 28, "1.5 eV": 23, "2 eV": 24, "3 eV": 9.1, "5 eV": 6.9}, "plasmonic_quality_−ε1/ε2_at_633_nm": 0.1, "colour_CIELAB": {"L*": 82, "a*": -2, "b*": 3, "C*": 4}, "sunlight_absorbed_by_an_opaque_piece_percent": 40, "daylight_through_a_10_nm_film_percent": 21, "width_of_hyperbolic_range_eV": 0.0, "absorption_of_a_small_sphere_in_water_um2_per_um3": {"400 to 700 nm": 18, "700 to 1350 nm": 5.3}, "mean_interband_ε2_from_800_to_2500_nm": 32}, "ground_state": {"method": "r²SCAN", "program": "dft", "energy_above_hull_meV_per_atom": 0, "magnetic_order": "none"}, "notes_on_the_results": {"notes": ["The free electrons' plasma energy is 4.28 eV (3.8 across c and 5.1 along c). The plasmon is given for light polarised along c, where the crystal conducts best. That polarisation's ε₁ first rises through zero at 1.51 eV, but with an ε₂ of 24 that is too damped to count as a plasmon. The lowest zero that is sharp, or has little loss, is the plasmon at 11.58 eV.", "Up to 8 eV, the mean ε₂ of the transitions between bands has local peaks of 41 at 0.8 eV and 7.4 at 5.2 eV. For light polarised along c, the ε₂ of the transitions between bands is already over 1 at 0.3 eV, the lowest energy that is looked at, so no onset is given. A clear window, in which it stays under 1 just above the plasmon, is looked for only where the plasmon lies under 5 eV.", "At 633 nm, depending on the polarisation, it reflects 58% across c and 61% along c, a contrast of 3 points.", "The absorption of a small sphere of it in water has no strong, clear peak between 0.5 and 5 eV, but rises to 57 μm² per μm³ by 5 eV. The sphere's plasmon needs ε₁ near −3.5 and a small ε₂.", "From 5.98 eV to 6.94 eV, ε₁ is negative for one polarisation and positive for another, and that is the widest of several such stretches. But to count as hyperbolic it has to be larger in size than ε₂ in both, and no such range is 0.05 eV wide. Within that stretch it comes nearest at 6.26 eV, where ε is 0.65 + 4.2i across c and −0.81 + 5.2i along c."]}, "run_times": {"this_property": ["r²SCAN single point with independent-particle optics (6 atoms, 676 k-points, 338-point k-mesh for the optics, 94 bands, k·p interpolation between the k-points): 53 s on 4 vCPUs (AMD EPYC)."]}}